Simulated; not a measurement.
{"material": "amorphous SiO₂/largely crystalline HfO₂ with an oxide layer of 50% Pa and 50% Ta, at 3.6×10¹⁴ cations/cm²", "family": "thinner and thicker dipole layers between amorphous silica and largely crystalline hafnia", "design": {"dopant": "Ta", "codopant": "Pa", "share": 50, "cations": 4}, "added_cations_1e14_per_cm2": {"Pa": 1.81, "Ta": 1.81}, "method": "Learned potentials made this structure. NEP89 quenched the two films, and PET-MAD relaxed them, and then, with every mass set to 25 u, melted the middle of the stack at 5000 K, held it at 3200 K for 4.5 ps, cooled it to 1400 K in 9 ps and then to 100 K, and relaxed it. r²SCAN at 500 eV (PAW, Γ point, dipole correction) then relaxed it for up to 12 steps, towards 0.12 eV/Å. Atoms tagged 0 stayed where the potentials put them, and those tagged 2 moved as one body. The undoped stacks' and crystalline oxides' values were calculated beforehand in the DFT code, with the same PAW files. A threshold shift is the vacuum step of a blank, which is the same stack with a layer of HfO₂, less this stack's. The blank's layer has as many cations as this one. What HSE06 adds to the blank is taken from a blank with eight. No cell was tested for whether bonds still join the silica to the hafnia.", "check_against_measurements": "At this dose the method failed its check. With La, Al and Y, mean shifts from the blank were 0.165 V off, where predicting no shift gives 0.166, though the three came out in the measured order. From the stack with no layer, which wasn't the check's zero, they were 0.05 V off. The measured values were interpolated or scaled from other doses, and the other elements and quantities are unchecked at this one. No measured shift was compared for Pa. Measured with Ta alone, in other stacks: about +0.1 V from a cap of unknown dose (Sato et al., VLSI Symposium 2008).", "limits": "There is no silicon channel, gate metal or fixed charge, and the layer was put at the interface by hand. The potentials have no explicit long-range electrostatics. PET-MAD's energies favour large dipoles more than r²SCAN's do, so it probably exaggerates differences between layers. The slab's free faces can set its gap. The melt's height is fixed by an assumed volume for each oxide, which the added thickness mostly repeats.", "note": "This is one small glass. Its step scatters from glass to glass by 0.6 to 1.2 V, depending on the layer, so only the mean of many is a prediction. A state's shares are as the DFT code divides it among the atoms, and another division would give other shares.", "zero_of_the_shifts": "The blank only adds HfO₂ to HfO₂, which should shift nothing, yet its vacuum step lies 0.21 ± 0.05 V from that of the stack with no layer, for an unknown cause. So the zero of these shifts is unsure by about that much, and those from the blank were mostly more negative than the measured ones.", "threshold_shift_of_all_cells_V": {"mean": -0.216, "standard_error": 0.064, "cells": 125, "mean_from_the_stack_with_no_layer": -0.003}, "r2SCAN": {"vacuum_step_hafnia_less_silica_eV": -1.232, "slab_gap_eV": 2.95, "highest_filled_state_shares": {"Si": 0.0, "O": 0.95, "Hf": 0.05, "Pa": 0.0, "Ta": 0.0}, "lowest_empty_state_shares": {"Si": 0.0, "O": 0.15, "Hf": 0.02, "Pa": 0.81, "Ta": 0.03}, "threshold_shift_V": -0.313, "largest_force_left_eV_per_angstrom": 0.057, "dopants": {"Pa": {"effective_coordination_number": 5.51, "oxygen_bond_angstrom": 2.184, "share_of_its_oxygens_on_Si": 0.27, "share_of_its_oxygens_on_Hf": 0.73}, "Ta": {"effective_coordination_number": 5.21, "oxygen_bond_angstrom": 1.945, "share_of_its_oxygens_on_Si": 0.0, "share_of_its_oxygens_on_Hf": 0.8}}, "Si_O_Si_bridges": 44, "oxygens_on_one_Si": 8, "O_O_bonds": 0}, "structure_from_the_learned_potentials": {"cell_angstrom": [10.5, 10.5, 28.0], "elements": "Si O Si Si Si O O O O Si O O Si O O O O O Si O O Si O O Si Si O Si O Si O O O O Si O O Si O Si O O O Si Si O Si Si Si O Si O O O Si O O O O O O O O Si O O O O O Si O O O Hf Hf Hf Hf Hf Hf O Hf O Hf O O O O O Hf Hf O O O O Hf O O O Hf O O O O O Hf O O O O Hf Hf Hf Hf O O O O O O O O Hf O Hf O O O Hf O O O O Hf O O O O Hf O Hf O O Hf O O O Pa O O Pa O Ta O O O Ta O O", "tags": "11110110001110111110001100100110001001000111100100111100011001000011011112122121111121212221122221111212121121221211221111211221112211222222122211111111111111", "positions_angstrom": [[8.627, 7.335, 12.419], [10.052, 10.279, 11.76], [5.329, 8.853, 10.873], [2.152, 7.034, 9.462], [8.864, 7.868, 6.416], [10.15, 2.159, 12.528], [1.248, 5.746, 9.869], [5.533, 2.681, 6.754], [7.373, 4.471, 6.114], [2.384, 2.802, 8.969], [10.36, 10.358, 14.433], [9.468, 4.344, 10.37], [5.014, 4.432, 11.764], [10.433, 10.126, 8.644], [4.212, 9.739, 10.116], [9.022, 1.319, 9.922], [8.63, 7.686, 10.792], [3.228, 1.68, 9.767], [7.685, 7.422, 9.463], [9.747, 3.645, 5.465], [7.304, 3.575, 8.558], [9.928, 2.061, 5.845], [4.351, 8.257, 12.131], [9.933, 8.107, 13.08], [4.35, 5.27, 8.874], [6.373, 3.944, 7.264], [2.158, 7.986, 10.75], [0.784, 9.171, 7.632], [3.167, 4.187, 8.754], [2.403, 4.98, 12.929], [0.962, 4.612, 12.233], [6.188, 0.344, 5.735], [8.029, 0.079, 7.58], [1.421, 7.861, 8.318], [0.577, 4.467, 10.638], [2.064, 2.247, 7.506], [4.922, 0.519, 8.087], [6.184, 1.549, 11.978], [10.311, 8.581, 6.495], [8.949, 4.845, 6.246], [3.718, 6.763, 8.953], [2.484, 6.614, 12.984], [8.992, 5.834, 12.982], [8.49, 4.575, 9.095], [4.51, 0.734, 9.605], [1.906, 10.106, 6.949], [2.13, 1.106, 6.372], [9.257, 1.198, 11.553], [5.07, 1.144, 6.587], [5.334, 5.141, 7.605], [0.198, 9.523, 13.036], [7.235, 7.694, 13.126], [5.728, 1.359, 10.433], [7.577, 5.836, 9.442], [7.746, 10.481, 5.974], [3.649, 1.097, 5.789], [9.071, 6.394, 5.741], [5.18, 4.951, 10.244], [5.875, 3.146, 12.172], [9.815, 1.931, 7.474], [0.899, 1.515, 5.374], [6.378, 9.676, 11.743], [9.45, 4.824, 7.803], [9.256, 0.728, 8.413], [8.181, 7.773, 7.901], [7.981, 8.925, 5.535], [3.407, 4.207, 11.915], [7.77, 1.352, 12.187], [8.751, 1.072, 5.257], [2.709, 8.032, 12.246], [6.182, 7.982, 9.792], [1.134, 3.122, 9.926], [0.746, 1.847, 16.497], [7.011, 9.252, 22.314], [4.711, 8.4, 16.746], [8.761, 6.668, 21.215], [5.258, 1.416, 21.212], [3.39, 5.564, 18.447], [5.259, 6.665, 21.216], [7.792, 9.331, 17.62], [2.293, 3.43, 16.166], [6.648, 3.93, 17.748], [7.031, 5.759, 18.375], [8.767, 2.53, 15.251], [1.758, 0.047, 22.683], [5.363, 1.37, 19.128], [0.014, 5.259, 20.735], [1.658, 6.691, 19.096], [0.01, 9.254, 22.314], [1.759, 6.666, 21.219], [0.006, 0.008, 20.73], [1.84, 1.26, 19.092], [0.44, 6.528, 16.769], [3.507, 0.003, 20.728], [0.01, 4.002, 22.316], [7.01, 2.529, 20.924], [1.757, 2.852, 22.74], [5.188, 6.281, 19.13], [6.04, 9.2, 13.71], [5.546, 2.824, 15.187], [3.549, 1.794, 16.843], [8.761, 8.103, 22.741], [4.964, 7.635, 14.766], [5.259, 0.044, 22.685], [4.193, 1.328, 14.884], [0.01, 7.785, 20.924], [5.304, 9.555, 18.293], [2.941, 4.622, 14.452], [8.757, 0.045, 22.689], [1.362, 8.066, 17.611], [8.761, 1.417, 21.214], [3.51, 9.252, 22.313], [3.632, 0.537, 18.459], [1.759, 8.106, 22.743], [1.813, 4.295, 17.97], [2.344, 1.97, 14.468], [7.011, 0.002, 20.729], [3.509, 7.778, 20.927], [7.189, 4.788, 15.083], [0.031, 9.597, 17.363], [4.675, 9.98, 15.402], [0.1, 2.028, 14.489], [0.009, 2.536, 20.921], [10.386, 5.136, 18.454], [8.664, 1.0, 19.085], [7.01, 7.779, 20.925], [8.756, 5.294, 22.686], [8.917, 9.345, 15.959], [0.529, 4.005, 15.087], [3.218, 7.059, 17.061], [5.26, 2.852, 22.738], [3.506, 5.251, 20.733], [0.035, 1.37, 18.267], [2.883, 9.442, 17.485], [7.007, 5.253, 20.73], [3.508, 2.529, 20.925], [5.257, 5.294, 22.688], [3.508, 4.001, 22.316], [8.761, 2.853, 22.742], [1.757, 1.418, 21.21], [6.986, 1.315, 17.016], [5.26, 8.104, 22.739], [7.01, 4.0, 22.314], [1.759, 5.295, 22.695], [8.827, 5.011, 17.022], [1.828, 9.21, 12.979], [5.164, 5.528, 15.013], [7.459, 9.946, 14.796], [6.122, 6.797, 16.858], [9.41, 5.568, 15.072], [8.763, 7.488, 15.544], [7.168, 3.017, 16.172], [5.354, 5.516, 12.925], [4.037, 4.577, 16.776], [9.966, 3.235, 18.481], [6.962, 0.215, 18.573], [5.282, 0.843, 13.184], [8.812, 6.404, 19.108]]}, "structure_after_r2SCAN": {"cell_angstrom": [10.5, 10.5, 28.0], "elements": "Si O Si Si Si O O O O Si O O Si O O O O O Si O O Si O O Si Si O Si O Si O O O O Si O O Si O Si O O O Si Si O Si Si Si O Si O O O Si O O O O O O O O Si O O O O O Si O O O Hf Hf Hf Hf Hf Hf O Hf O Hf O O O O O Hf Hf O O O O Hf O O O Hf O O O O O Hf O O O O Hf Hf Hf Hf O O O O O O O O Hf O Hf O O O Hf O O O O Hf O O O O Hf O Hf O O Hf O O O Pa O O Pa O Ta O O O Ta O O", "tags": "11110110001110111110001100100110001001000111100100111100011001000011011112122121111121212221122221111212121121221211221111211221112211222222122211111111111111", "positions_angstrom": [[8.64, 7.408, 12.317], [10.142, 10.335, 11.658], [5.318, 8.848, 10.782], [2.148, 7.024, 9.443], [8.864, 7.868, 6.416], [10.159, 2.229, 12.406], [1.24, 5.739, 9.844], [5.533, 2.681, 6.754], [7.373, 4.471, 6.114], [2.384, 2.802, 8.969], [10.39, 10.427, 14.313], [9.465, 4.333, 10.364], [5.063, 4.456, 11.724], [10.433, 10.126, 8.644], [4.189, 9.764, 10.091], [8.989, 1.35, 9.883], [8.633, 7.776, 10.708], [3.228, 1.694, 9.78], [7.669, 7.427, 9.424], [9.747, 3.645, 5.465], [7.304, 3.575, 8.558], [9.928, 2.061, 5.845], [4.361, 8.247, 12.043], [9.949, 8.174, 12.985], [4.35, 5.27, 8.874], [6.373, 3.944, 7.264], [2.132, 7.99, 10.72], [0.784, 9.171, 7.632], [3.167, 4.187, 8.754], [2.453, 4.971, 12.86], [1.008, 4.604, 12.192], [6.188, 0.344, 5.735], [8.029, 0.079, 7.58], [1.421, 7.861, 8.318], [0.572, 4.458, 10.611], [2.064, 2.247, 7.506], [4.922, 0.519, 8.087], [6.242, 1.609, 11.888], [10.311, 8.581, 6.495], [8.949, 4.845, 6.246], [3.718, 6.763, 8.953], [2.52, 6.605, 12.912], [9.028, 5.897, 12.826], [8.49, 4.574, 9.092], [4.509, 0.756, 9.595], [1.906, 10.106, 6.949], [2.13, 1.106, 6.372], [9.282, 1.221, 11.487], [5.07, 1.144, 6.587], [5.334, 5.141, 7.605], [0.244, 9.57, 12.944], [7.253, 7.742, 13.036], [5.754, 1.4, 10.363], [7.594, 5.84, 9.462], [7.746, 10.481, 5.974], [3.649, 1.097, 5.789], [9.071, 6.394, 5.741], [5.208, 4.988, 10.219], [6.01, 3.214, 12.071], [9.815, 1.931, 7.474], [0.899, 1.515, 5.374], [6.385, 9.68, 11.615], [9.45, 4.824, 7.803], [9.256, 0.728, 8.413], [8.181, 7.773, 7.901], [7.981, 8.925, 5.535], [3.46, 4.169, 11.868], [7.802, 1.315, 12.149], [8.751, 1.072, 5.257], [2.728, 8.033, 12.193], [6.149, 7.96, 9.709], [1.12, 3.113, 9.902], [0.78, 1.898, 16.338], [6.991, 9.419, 22.065], [4.694, 8.513, 16.571], [8.741, 6.835, 20.966], [5.239, 1.583, 20.963], [3.396, 5.68, 18.254], [5.239, 6.832, 20.967], [7.75, 9.41, 17.421], [2.309, 3.51, 16.053], [6.678, 3.988, 17.564], [7.037, 5.82, 18.198], [8.805, 2.637, 15.121], [1.738, 0.214, 22.434], [5.338, 1.5, 18.882], [-0.006, 5.426, 20.486], [1.646, 6.854, 18.845], [-0.01, 9.422, 22.066], [1.739, 6.833, 20.97], [-0.014, 0.175, 20.481], [1.842, 1.408, 18.863], [0.462, 6.553, 16.498], [3.488, 0.17, 20.479], [-0.01, 4.169, 22.067], [6.991, 2.696, 20.675], [1.737, 3.02, 22.491], [5.185, 6.46, 18.887], [6.051, 9.26, 13.576], [5.518, 2.956, 14.994], [3.545, 1.869, 16.644], [8.741, 8.27, 22.493], [4.967, 7.724, 14.629], [5.239, 0.212, 22.436], [4.193, 1.422, 14.714], [-0.009, 7.952, 20.675], [5.28, 9.658, 18.127], [3.012, 4.654, 14.378], [8.738, 0.212, 22.44], [1.375, 8.12, 17.302], [8.741, 1.584, 20.965], [3.49, 9.419, 22.064], [3.615, 0.62, 18.265], [1.74, 8.273, 22.494], [1.808, 4.429, 17.808], [2.343, 2.043, 14.273], [6.992, 0.169, 20.48], [3.489, 7.945, 20.678], [7.2, 4.857, 14.912], [0.034, 9.643, 17.153], [4.684, 10.078, 15.234], [0.162, 2.106, 14.344], [-0.011, 2.703, 20.672], [10.382, 5.244, 18.243], [8.621, 1.149, 18.828], [6.991, 7.946, 20.676], [8.737, 5.461, 22.437], [8.915, 9.383, 15.791], [0.565, 4.08, 14.942], [3.236, 7.107, 16.781], [5.24, 3.02, 22.49], [3.486, 5.418, 20.484], [0.024, 1.458, 18.084], [2.894, 9.511, 17.267], [6.987, 5.42, 20.482], [3.489, 2.696, 20.676], [5.238, 5.461, 22.44], [3.488, 4.168, 22.067], [8.741, 3.02, 22.493], [1.737, 1.585, 20.962], [6.904, 1.362, 16.749], [5.24, 8.271, 22.49], [6.99, 4.167, 22.065], [1.74, 5.462, 22.446], [8.816, 5.111, 16.843], [1.866, 9.208, 12.953], [5.186, 5.627, 14.958], [7.485, 10.018, 14.628], [6.113, 6.819, 16.637], [9.396, 5.595, 14.905], [8.787, 7.528, 15.384], [7.162, 3.082, 15.969], [5.347, 5.551, 12.88], [4.07, 4.613, 16.696], [9.986, 3.342, 18.252], [6.931, 0.322, 18.349], [5.299, 0.902, 13.046], [8.796, 6.538, 18.871]]}, "run_times": ["melt and quench of 2 cells with the learned potential PET-MAD, 64 runs (158 atoms): 1,996 to 6,061 s each on 4 vCPUs (AMD EPYC, Intel Xeon).", "r²SCAN relaxation, 128 runs (158 atoms): 222 to 3,724 s each on 16 vCPUs (AMD EPYC, Intel Xeon).", "HSE06 single point, 4 runs (158 atoms): 370 to 707 s each on 16 vCPUs (AMD EPYC, Intel Xeon)."]}